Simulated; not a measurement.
{"material": "amorphous Si₇₇N₂₃ at 2.402 g/cm³", "family": "covalent amorphous films", "design": {"base": "Si", "second": "N", "second_percent": 23, "third": null, "third_percent": 0, "fourth": null, "fourth_percent": 0, "packing": 95}, "nominal_atomic_percent": {"N": 23.0, "Si": 77.0}, "method": "One cell of this glass, which learned potentials quenched from the melt and DFT then relaxed. One cell's values scatter about the glass's. Springs hindered gas molecules from forming while it was hot, and where there is Si they also hinder any O from bonding to C or H. The density is an input. So fast a quench leaves far more dangling bonds than a real film has, and the composition may really crystallise or unmix. VASP then calculated the cells in r²SCAN+rVV10 at one k-point, without spin. A cell counts as relaxed if no force is over 0.15 eV/Å. A learned potential proposes how the ions follow a strain or a field, and directions in which it slides are pinned. That can leave one cell's modulus a fifth too high. The moduli are Voigt's averages, an upper bound. Neighbours are counted within 0.4 Å of the sum of their covalent radii but not across four-membered rings, and their means are over the atoms other than hydrogen. The mean bond length averages each kind of bond's median, and leaves out bonds to hydrogen. The formation energy is from the elements' crystals and molecules, whose runs had their own cutoff and k-meshes, with no correction. The electrons' responses are plain r²SCAN's. The spectrum is of independent electrons on a finer mesh, with the empty bands raised by HSE06's shift. The index is at 633 nm, from ε∞ in a finite field, with that spectrum's dispersion. A defect's absorption can pull a cell's index below √ε∞.", "check_against_measurements": {"summary": "Against measurements on deposited films, at their measured densities, this method's mean error, and its root-mean-square error in a change, were: Young's modulus 15% high and 31% (9 cases, and 4 with no value); index 31% high and 76% (10 cases, and 7 with no value); dielectric constant κ 4% low and 23% (13 cases, and 1 with no value). Over amorphous materials of all sorts, they were 1% high and 2% for 50 bond lengths, and 1% high and 13% for 53 coordination numbers. The index did no better than predicting no change. No formation energy or thermal conductivity was compared.", "properties": {"Young's modulus": {"bar": "missed, with an error in a change of 31%, against a bar of 22% and 143% for predicting no change", "least_change_taken_as_resolved": "37%"}, "dielectric constant κ": {"bar": "missed, with an error in a change of 23%, against a bar of 15% and 40% for predicting no change", "least_change_taken_as_resolved": "27%"}, "mean bond length": {"bar": "missed, with an error in a change of 2.7% among films, against a bar of 2% and 22% for predicting no change", "least_change_taken_as_resolved": "4%"}, "mean coordination number": {"bar": "missed, with an error in a change of 13% (15% among films), against a bar of 10% and 69% for predicting no change", "least_change_taken_as_resolved": "17%"}}, "failed": {"refractive index": "an error in a change of 76%, against a bar of 3.5% and 18% for predicting no change"}}, "atoms_in_the_cell": {"N": 22, "Si": 75}, "density_g_per_cm3": 2.402, "youngs_modulus_gpa": 135.026, "mean_coordination": 3.711, "mean_bond_length_angstrom": 2.162, "formation_energy_ev_per_atom": -0.188, "pressure_gpa": -4.264, "bulk_modulus_gpa": 79.324, "shear_modulus_gpa": 55.507, "failures": [], "structure_from_the_learned_potential": {"cubic_cell_side_angstrom": 11.862, "positions_angstrom": {"N": [[5.15, 8.331, 9.863], [7.239, 4.114, 9.996], [2.909, 8.993, 8.215], [5.18, 2.792, 11.467], [3.589, 11.749, 9.052], [5.7, 10.048, 2.407], [5.929, 0.839, 1.403], [7.93, 9.016, 10.06], [3.097, 2.825, 9.654], [9.236, 7.892, 4.966], [7.48, 1.301, 10.895], [0.835, 10.865, 8.32], [2.677, 3.295, 0.742], [11.565, 9.113, 6.201], [10.006, 9.938, 8.405], [6.588, 8.409, 0.472], [5.675, 10.852, 11.031], [7.944, 10.97, 0.827], [5.641, 1.935, 8.855], [3.226, 0.677, 11.604], [3.047, 9.758, 10.92], [8.504, 9.043, 2.653]], "Si": [[11.857, 7.066, 3.4], [1.116, 4.091, 0.968], [6.753, 5.794, 10.397], [5.36, 2.663, 5.591], [11.555, 11.567, 0.434], [9.267, 7.557, 3.232], [10.766, 6.811, 10.797], [8.55, 7.324, 9.987], [0.191, 0.635, 8.372], [4.857, 4.931, 5.467], [6.218, 8.782, 6.76], [11.098, 3.066, 11.832], [7.606, 3.493, 2.107], [3.955, 11.24, 10.677], [11.125, 1.143, 10.51], [3.431, 8.463, 9.8], [0.28, 7.429, 8.993], [2.558, 10.698, 8.052], [2.188, 6.497, 10.115], [10.718, 4.47, 10.011], [8.73, 3.746, 5.224], [7.575, 5.869, 2.527], [6.406, 2.579, 10.272], [8.685, 2.544, 7.299], [1.516, 11.599, 4.268], [11.144, 9.356, 11.546], [9.411, 11.806, 1.569], [6.523, 1.584, 7.381], [11.674, 1.363, 5.031], [10.261, 0.865, 6.866], [3.14, 11.201, 5.896], [9.143, 10.715, 7.076], [7.075, 5.556, 4.823], [9.162, 10.506, 3.496], [6.319, 9.208, 10.783], [11.337, 6.086, 7.223], [3.163, 0.84, 3.011], [11.635, 9.515, 7.957], [7.215, 9.545, 1.627], [3.472, 2.437, 11.31], [3.954, 6.88, 2.115], [8.662, 4.224, 8.918], [2.62, 4.434, 8.955], [2.233, 10.02, 2.537], [7.24, 2.303, 4.16], [1.104, 2.189, 6.819], [6.894, 11.13, 6.722], [6.733, 0.096, 0.061], [3.612, 3.088, 2.265], [0.892, 6.286, 0.155], [1.626, 9.65, 0.061], [0.534, 7.61, 5.753], [7.288, 11.805, 4.418], [0.709, 4.746, 3.259], [6.096, 6.746, 0.782], [5.666, 2.561, 1.272], [8.85, 0.65, 9.948], [1.68, 7.749, 1.79], [3.403, 1.652, 6.366], [0.433, 4.146, 8.107], [2.795, 7.897, 6.789], [4.398, 9.053, 3.034], [7.941, 7.351, 6.003], [9.648, 2.401, 1.756], [3.936, 1.592, 8.623], [9.014, 6.353, 7.865], [3.275, 5.015, 3.592], [10.73, 3.176, 3.823], [3.942, 5.879, 7.481], [5.67, 7.15, 8.639], [10.027, 9.398, 5.412], [9.297, 10.134, 9.983], [2.064, 0.173, 0.982], [4.287, 9.133, 5.401], [5.492, 11.753, 2.815]]}}, "structure_relaxed_by_dft": {"cubic_cell_side_angstrom": 11.862, "positions_angstrom": {"N": [[5.135, 8.339, 9.866], [7.238, 4.13, 10.002], [2.931, 8.983, 8.204], [5.163, 2.776, 11.453], [3.595, 11.743, 9.052], [5.706, 10.051, 2.425], [5.93, 0.848, 1.411], [7.921, 9.02, 10.079], [3.097, 2.83, 9.621], [9.251, 7.894, 4.976], [7.462, 1.313, 10.893], [0.843, 10.845, 8.356], [2.669, 3.29, 0.738], [11.555, 9.114, 6.238], [10.008, 9.935, 8.437], [6.575, 8.422, 0.486], [5.664, 10.856, 11.056], [7.957, 10.993, 0.853], [5.64, 1.953, 8.84], [3.2, 0.683, 11.596], [3.004, 9.764, 10.915], [8.511, 9.048, 2.662]], "Si": [[0.0, 7.074, 3.418], [1.107, 4.093, 0.957], [6.769, 5.808, 10.397], [5.4, 2.631, 5.591], [11.555, 11.568, 0.424], [9.272, 7.569, 3.237], [10.755, 6.839, 10.81], [8.555, 7.333, 10.004], [0.208, 0.636, 8.391], [4.885, 4.903, 5.485], [6.225, 8.788, 6.739], [11.093, 3.043, 11.812], [7.614, 3.499, 2.094], [3.947, 11.24, 10.685], [11.089, 1.12, 10.503], [3.413, 8.46, 9.804], [0.228, 7.385, 8.979], [2.558, 10.692, 8.055], [2.168, 6.497, 10.085], [10.726, 4.475, 10.016], [8.78, 3.734, 5.276], [7.588, 5.861, 2.534], [6.403, 2.589, 10.269], [8.718, 2.489, 7.353], [1.516, 11.596, 4.213], [11.054, 9.327, 11.629], [9.441, 11.837, 1.587], [6.554, 1.57, 7.397], [11.688, 1.345, 5.007], [10.294, 0.846, 6.849], [3.103, 11.178, 5.889], [9.155, 10.729, 7.103], [7.105, 5.524, 4.837], [9.159, 10.528, 3.505], [6.309, 9.212, 10.792], [11.328, 6.052, 7.195], [3.192, 0.872, 3.018], [11.635, 9.498, 8.0], [7.221, 9.557, 1.634], [3.454, 2.442, 11.289], [3.917, 6.879, 2.122], [8.663, 4.218, 8.914], [2.612, 4.44, 8.926], [2.28, 10.044, 2.424], [7.287, 2.313, 4.17], [1.129, 2.166, 6.808], [6.911, 11.127, 6.751], [6.744, 0.11, 0.066], [3.621, 3.099, 2.26], [0.884, 6.294, 0.129], [1.506, 9.636, 11.816], [0.528, 7.618, 5.766], [7.289, 11.809, 4.438], [0.725, 4.763, 3.254], [6.083, 6.759, 0.792], [5.672, 2.568, 1.253], [8.801, 0.689, 9.848], [1.649, 7.75, 1.791], [3.433, 1.617, 6.329], [0.422, 4.113, 8.091], [2.793, 7.884, 6.774], [4.401, 9.043, 3.038], [7.947, 7.343, 5.999], [9.637, 2.409, 1.74], [3.94, 1.578, 8.607], [9.009, 6.341, 7.872], [3.291, 5.012, 3.6], [10.737, 3.17, 3.822], [3.959, 5.878, 7.468], [5.668, 7.169, 8.626], [10.029, 9.415, 5.427], [9.277, 10.177, 10.007], [2.084, 0.202, 1.021], [4.288, 9.138, 5.399], [5.514, 11.762, 2.826]]}}, "run_times": ["melt and quenches on learned NEPs in LAMMPS, and an anneal on PET-MAD-S 1.6, 6 runs (97 to 103 atoms): 2,251 to 2,539 s each on 4 vCPUs (Intel Xeon).", "r²SCAN+rVV10 relaxation in VASP, 6 runs (97 to 103 atoms): 638 to 1,622 s each on 16 vCPUs (AMD EPYC, Intel Xeon).", "r²SCAN response to a field in VASP, with no result: 60 s on 16 vCPUs (AMD EPYC).", "r²SCAN+rVV10 elastic constants in VASP, 6 runs (97 to 103 atoms): 744 to 1,733 s each on 16 vCPUs (AMD EPYC, Intel Xeon).", "HSE06 levels in VASP, 4 runs (97 to 103 atoms): 112 to 133 s each on 16 vCPUs (AMD EPYC).", "r²SCAN optical spectrum in VASP, 4 runs (97 to 103 atoms): 366 to 695 s each on 16 vCPUs (AMD EPYC, Intel Xeon).", "r²SCAN response to a field in VASP, 3 runs (97 to 103 atoms): 2,268 to 2,997 s each on 16 vCPUs (AMD EPYC).", "r²SCAN+rVV10 force constants in VASP, 3 runs (97 to 103 atoms): 513 to 749 s each on 16 vCPUs (AMD EPYC, Intel Xeon)."]}